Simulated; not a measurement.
{"series": "ZnI2*, on the clean faces of conductors", "what_changes": "the face", "about": "These values are gathered from the members' own records, and the series may have further members that aren't given here. A pair of members is compared in the methods that have both. The methods disagree on it if two put it in opposite orders, each by more than any stated margin, and it's otherwise too close to tell if one is within that margin. Signs are counted likewise. A percentage is null where the mean size is within the margin. Agreement between methods doesn't show that they're right.", "quantities": [{"quantity": "the energy of ZnI2(g) → ZnI2*, in eV", "methods_and_checks": ["Plane-wave PAW DFT. rev-vdW-DF2 made the structures and vibrations, from starts that learned potentials proposed, and r²SCAN+rVV10, optB88-vdW and RPBE are single points on those structures. optB88-vdW is close kin to rev-vdW-DF2, so their agreement shows little, and RPBE has no dispersion, so it binds large fragments too weakly. A star marks what is adsorbed. Each fragment is alone in its cell on a clean face, where a film that grows is crowded and rough. Energies are electronic, with no zero-point energy unless they say so. Against 9 binding energies of H, O and small molecules on Ru, Rh and Ir, derived from measurements, the mean absolute error was 0.33 eV (29% of the mean size) in rev-vdW-DF2, 0.49 (43%) in r²SCAN+rVV10, 0.33 (29%) in optB88-vdW and 0.29 (25%) in RPBE. In rev-vdW-DF2, all of them were too strong. RPBE's error is mostly that of NH₃ and two alkanes, which it binds too weakly or not at all. In rev-vdW-DF2, 7 differences between them of over 0.2 eV (0.61 on average) were 25% off, and 100% had the right sign. So rev-vdW-DF2 missed our pass mark (0.2 eV and 25%, with differences under 50% off and 85% right in sign). Trends between faces are barely tested. No measured case had a halogen, a precursor or a large ligand, or was on Mo or a compound. In all 26 whole reactions that were checked against tabulated enthalpies (of metal halides, carbonyls and RuO₄), all four methods put the way from the gaseous precursor to the film too far uphill, by a mean 1.6 to 1.9 eV a molecule (47% to 57% of the mean size). Their spread doesn't show this error, and how it's shared among the steps is unknown."], "members": [{"member": "Cu(111)", "note": "In DFT 5 of its 6 starts didn't stay whole, and the lowest of those became Zn* + 2 I*, so this minimum may be a high and short-lived one, whose energy is no guide to how strongly the face binds it.", "rev-vdW-DF2": -1.9, "r²SCAN+rVV10": -2.32, "optB88-vdW": -1.91, "RPBE": -0.52}, {"member": "Mo(110)", "note": "In DFT 4 of its 5 starts didn't stay whole, and the lowest of those became Zn* + 2 I*, so this minimum may be a high and short-lived one, whose energy is no guide to how strongly the face binds it.", "rev-vdW-DF2": -3.74, "r²SCAN+rVV10": -3.99, "optB88-vdW": -3.67, "RPBE": -2.29}], "agreement": {"margin": 0.05, "all methods but RPBE": {"on_each_member's_sign": {"agree": 2, "disagree": 0}, "on_each_pair's_order": {"agree": 1, "disagree": 0}}, "all methods": {"on_each_member's_sign": {"agree": 2, "disagree": 0}, "on_each_pair's_order": {"agree": 1, "disagree": 0}}, "r²SCAN+rVV10 against rev-vdW-DF2": {"on_each_member's_sign": {"agree": 2, "disagree": 0}, "on_each_pair's_order": {"agree": 1, "disagree": 0}, "mean_difference": -0.335, "mean_absolute_difference_as_percent_of_the_mean_size": 11.9, "mean_absolute_difference_in_changes_between_members_as_percent_of_their_mean_size": 9.2}, "optB88-vdW against rev-vdW-DF2": {"on_each_member's_sign": {"agree": 2, "disagree": 0}, "on_each_pair's_order": {"agree": 1, "disagree": 0}, "mean_difference": 0.03, "mean_absolute_difference_as_percent_of_the_mean_size": 1.4, "mean_absolute_difference_in_changes_between_members_as_percent_of_their_mean_size": 4.3}, "RPBE against rev-vdW-DF2": {"on_each_member's_sign": {"agree": 2, "disagree": 0}, "on_each_pair's_order": {"agree": 1, "disagree": 0}, "mean_difference": 1.42, "mean_absolute_difference_as_percent_of_the_mean_size": 50.2, "mean_absolute_difference_in_changes_between_members_as_percent_of_their_mean_size": 3.8}}}]}